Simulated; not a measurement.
{"formula": "AgCrTiS4", "space_group": "Cm", "property": "electric field gradients and quadrupole couplings", "method": {"name": "r²SCAN", "program": "dft", "known_error": "In our tests on 74 crystals, none a known magnet or with a U, 83 quadrupole couplings lay typically 10% from the measured ones, but small ones can be far off, and in four salts with nearly degenerate d orbitals Fe's Mössbauer splittings were mostly 1.6 to 3 times too large."}, "notes": ["The gradients are for atoms at rest. Vzz is the tensor's principal value of largest size. A coupling is the size of eQVzz/h, for the isotope's tabulated quadrupole moment Q (Stone, IAEA, INDC(NDS)-0833, 2021). A site's number counts its element's sites in the structure's order.", "The gradients are those of the magnetic state, whose order, uneven filling of the orbitals or slight distortion can give a site a gradient or an asymmetry that the structure's symmetry forbids. Where it makes a site's atoms differ, the largest is given. An NQR line leaves out the hyperfine field of that order, which would split it.", "The remaining notes are on the crystal's structure and ground state.", "r²SCAN can choose the wrong magnetic order, or give one to a crystal that really has none."], "caution": "Some of these results are doubtful; see the notes after them.", "structure": {"cell": {"a": 14.007, "b": 3.484, "c": 5.982, "beta": 114.79}, "sites": [["Ag", "2a", 0, 0, 0], ["Cr", "2a", 0.2523, 0, 0.2697], ["Ti", "2a", 0.7474, 0, 0.7314], ["S", "2a", 0.1362, 0, 0.48], ["S", "2a", 0.3532, 0, 0.0296], ["S", "2a", 0.6485, 0, -0.0042], ["S", "2a", 0.8617, 0, 0.5324]], "relaxed_in": "r²SCAN", "starting_structure": "a calculated one from the Materials Project"}, "values": {"sites": {"Ag": {"Vzz_1e21_V_per_m2": -2.35, "asymmetry": 0.07}, "Cr": {"Vzz_1e21_V_per_m2": 1.0, "asymmetry": 0.43, "isotope": "53Cr", "quadrupole_coupling_size_MHz": 3.64, "highest_NQR_line_MHz": 1.88}, "Ti": {"Vzz_1e21_V_per_m2": 1.06, "asymmetry": 0.91, "Vzz_axis": "along b", "isotope": "49Ti", "quadrupole_coupling_size_MHz": 6.36, "highest_NQR_line_MHz": 1.24}, "S1": {"Vzz_1e21_V_per_m2": 3.25, "asymmetry": 0.56, "isotope": "33S", "quadrupole_coupling_size_MHz": 5.45, "highest_NQR_line_MHz": 2.86}, "S2": {"Vzz_1e21_V_per_m2": -2.48, "asymmetry": 0.66, "isotope": "33S", "quadrupole_coupling_size_MHz": 4.16, "highest_NQR_line_MHz": 2.23}, "S3": {"Vzz_1e21_V_per_m2": -2.43, "asymmetry": 0.96, "isotope": "33S", "quadrupole_coupling_size_MHz": 4.08, "highest_NQR_line_MHz": 2.33}, "S4": {"Vzz_1e21_V_per_m2": -5.13, "asymmetry": 0.53, "isotope": "33S", "quadrupole_coupling_size_MHz": 8.6, "highest_NQR_line_MHz": 4.5}}}, "ground_state": {"method": "r²SCAN", "program": "dft", "energy_above_hull_meV_per_atom": 13, "magnetic_order": "antiferromagnetic"}, "notes_on_the_results": {"notes": ["Where the asymmetry is near 1, Vzz's sign and axis say little.", "The remaining notes are on the crystal's structure and ground state.", "Another structure of this formula, one from the Materials Project in space group I2_12_12_1, lies 9 meV per atom below the crystal.", "Without a U, the gap in r²SCAN of a compound with moments on an open d shell can be several times too narrow."]}, "run_times": {"this_property": ["r²SCAN single point with electric field gradients (14 atoms, 288 k-points, spin-polarised): 67 s on 16 vCPUs (AMD EPYC)."]}}